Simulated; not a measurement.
{"formula": "LaY2Sb2", "space_group": "P4/mbm", "property": "magnetic moments under pressure", "method": {"name": "r²SCAN+rVV10, from cells of slightly less and more volume with the shape and atoms relaxed, at 0 K", "program": "dft", "known_error": "In our tests of r²SCAN on three strongly magnetic metals, the net moment's fall with pressure was within 12% of the measured one in two of them, but three times too small in YFe₂, and in 29 crystals whose d ln m/d ln V was 1 or more, another meta-GGA found no magnetic order in half, and typically differed by a factor of two in the rest."}, "notes": ["The values leave out spin–orbit coupling.", "The remaining notes are on the crystal's structure and ground state.", "r²SCAN+rVV10 can give a metal moments that are too large, or that the real one lacks, and can choose the wrong order."], "values": {"log_moment_slope_with_log_volume": 1.15, "hydrostatic_bulk_modulus_GPa": 62.5}, "structure": {"cell": {"a": 8.476, "c": 4.081}, "sites": [["La", "2a", 0, 0, 0], ["Y", "4h", 0.1513, 0.6513, 0.5], ["Sb", "4g", 0.3532, 0.8532, 0]], "relaxed_in": "r²SCAN+rVV10", "starting_structure": "a calculated one from the Alexandria database"}, "ground_state": {"method": "r²SCAN+rVV10", "program": "dft", "energy_above_hull_meV_per_atom": 77, "magnetic_order": "antiferromagnetic"}, "notes_on_the_results": {"notes": ["With 2% less and more volume (steps of 0.02 in ln V), and the shape and atoms relaxed, in the same magnetic order, the pressure changes by +1.30 and −1.20 GPa, which is a bulk modulus of 62.5 GPa. Each 1% of volume changes a by 0.31% and c by 0.38%.", "The integral of the spin density's size, which is 0.31 μB per atom, changes by −2.33% when squeezed and by +2.28% when stretched, so d ln m/d ln V is 1.15."]}, "run_times": {"this_property": ["r²SCAN+rVV10 relaxation in a fixed cell, 5 runs (20 atoms, 150 k-points, spin-polarised): from 34 s to 91 s (both of those: 2 steps) on 16 vCPUs, summing to 4.3 min."]}}